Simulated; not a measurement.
{"formula": "AlC3N3Cl6", "space_group": "P-1", "property": "relaxed structure and formation energy", "method": {"name": "r²SCAN+rVV10", "program": "dft", "known_error": "On crystals of molecules or chains in our tests, it missed measured formation enthalpies by 0.07 eV per atom and volumes by 3% on average. Its competing phases and elements may have used any of our builds. Put on one zero, their energies agreed within 0.13 meV per atom in nine of ten, but about one magnetic run in fifty ended in another state."}, "notes": ["The hull is built from a list of measured and predicted phases of these elements, in the same method. Most of those were relaxed by a learned potential and then loosely by DFT, which in a few left the potential's cell as it was.", "The cohesive energy is relative to free atoms, and not to free molecules.", "A label such as Al1 counts that element's sites, in the structure's order.", "The formation energy is relative to fcc Al, graphite, N₂ molecules and Cl₂ molecules.", "Our list of phases has no other structure of this formula, so none was compared.", "In a crystal of molecules, the gap in r²SCAN+rVV10 was typically 35 to 45% narrower than by G₀W₀ in our tests."], "values": {"formation_energy_eV_per_atom": -0.596, "energy_above_hull_meV_per_atom": 78, "cohesive_energy_eV_per_atom": 4.38, "band_gap_eV": 3.04, "gap_is_direct": false, "least_direct_gap_eV": 3.06, "density_g_per_cm3": 2.02, "volume_Å3_per_atom": 20.04, "magnetic_order": "none", "dimensions_of_bonding": 0, "is_polar": false, "nearest_neighbours_Å": {"C–N": 1.31, "C–Cl": 1.68, "Al–N": 2.01, "Al–Cl": 2.11}, "neighbours": {"Al1 and Al2": "1 N at 2.01 to 2.04 Å and 3 Cl at 2.11 to 2.13 Å [AlNCl₃ tetrahedron, angles 100 to 119°]", "C1, C2, C3, C4, C5 and C6": "2 N at 1.31 to 1.36 Å (125° apart) and 1 Cl at 1.68 to 1.69 Å", "N1 and N6": "2 C at 1.36 Å (113° apart) and 1 Al at 2.01 to 2.04 Å", "N2, N3, N4 and N5": "2 C at 1.31 to 1.33 Å (115° apart)", "Cl1, Cl3, Cl5, Cl8, Cl10 and Cl12": "1 C at 1.68 to 1.69 Å", "Cl2, Cl4, Cl6, Cl7, Cl9 and Cl11": "1 Al at 2.11 to 2.13 Å"}, "lowest_mixture_of_other_formulas": [{"formula": "AlCl3", "space_group": "C2/m", "share_of_atoms": 0.308, "formation_energy_eV_per_atom": -1.856, "structure_is_from": "the Materials Project"}, {"formula": "C2Cl6", "space_group": "Pnma", "share_of_atoms": 0.308, "formation_energy_eV_per_atom": -0.301, "structure_is_from": "the Materials Project"}, {"formula": "N2", "space_group": "P4_2/mnm", "share_of_atoms": 0.231, "formation_energy_eV_per_atom": -0.047, "structure_is_from": "the Materials Project"}, {"formula": "C", "share_of_atoms": 0.154}], "energy_above_that_mixture_meV_per_atom": 78}, "structure": {"cell": {"a": 7.207, "b": 9.471, "c": 16.047, "alpha": 72.39, "beta": 89.69, "gamma": 86.88}, "sites": [["Al", "2i", 0.0494, 0.1693, 0.0883], ["Al", "2i", 0.4441, 0.8334, 0.6482], ["C", "2i", 0.0052, 0.2957, 0.894], ["C", "2i", 0.2376, 0.3296, 0.5618], ["C", "2i", 0.2384, 0.3048, 0.428], ["C", "2i", 0.2646, 0.6788, 0.177], ["C", "2i", 0.2664, 0.6989, 0.0354], ["C", "2i", 0.4917, 0.7034, 0.4992], ["N", "2i", 0.0807, 0.7347, 0.0274], ["N", "2i", 0.0809, 0.6795, 0.1814], ["N", "2i", 0.1408, 0.3346, 0.4906], ["N", "2i", 0.3633, 0.6728, 0.108], ["N", "2i", 0.4219, 0.3261, 0.5663], ["N", "2i", 0.4238, 0.2671, 0.433], ["Cl", "2i", 0.119, 0.3348, 0.6518], ["Cl", "2i", 0.1337, 0.971, 0.8258], ["Cl", "2i", 0.1263, 0.32, 0.3336], ["Cl", "2i", 0.13, 0.3583, 0.1215], ["Cl", "2i", 0.2368, 0.3107, 0.892], ["Cl", "2i", 0.2232, 0.9753, 0.5756], ["Cl", "2i", 0.2763, 0.031, 0.0677], ["Cl", "2i", 0.258, 0.6954, 0.5007], ["Cl", "2i", 0.3582, 0.6457, 0.7468], ["Cl", "2i", 0.3784, 0.6805, 0.9465], ["Cl", "2i", 0.3684, 0.0285, 0.3178], ["Cl", "2i", 0.3816, 0.6791, 0.2681]], "relaxed_in": "r²SCAN+rVV10", "before_relaxation": {"source": "a calculated one from the Materials Project", "space_group": "P-1", "cell": {"a": 7.459, "b": 9.933, "c": 16.437, "alpha": 73.08, "beta": 89.9, "gamma": 87.2}, "sites": [["Al", "2i", 0.0521, 0.1739, 0.0863], ["Al", "2i", 0.4463, 0.8298, 0.6478], ["C", "2i", 0.0013, 0.2966, 0.8947], ["C", "2i", 0.2382, 0.3248, 0.5613], ["C", "2i", 0.2394, 0.2996, 0.4299], ["C", "2i", 0.2623, 0.6831, 0.1742], ["C", "2i", 0.2619, 0.7021, 0.035], ["C", "2i", 0.498, 0.7047, 0.4989], ["N", "2i", 0.0804, 0.7328, 0.0279], ["N", "2i", 0.0836, 0.6813, 0.1789], ["N", "2i", 0.1442, 0.3267, 0.4918], ["N", "2i", 0.3575, 0.6799, 0.1056], ["N", "2i", 0.4179, 0.3225, 0.5659], ["N", "2i", 0.4206, 0.2666, 0.4341], ["Cl", "2i", 0.1224, 0.3309, 0.6488], ["Cl", "2i", 0.1226, 0.9601, 0.8277], ["Cl", "2i", 0.1314, 0.3121, 0.3378], ["Cl", "2i", 0.135, 0.3551, 0.1192], ["Cl", "2i", 0.2254, 0.3122, 0.8916], ["Cl", "2i", 0.2338, 0.9662, 0.5756], ["Cl", "2i", 0.2673, 0.0395, 0.0626], ["Cl", "2i", 0.272, 0.6961, 0.4997], ["Cl", "2i", 0.3627, 0.6481, 0.7423], ["Cl", "2i", 0.3693, 0.6867, 0.9476], ["Cl", "2i", 0.3746, 0.0369, 0.3158], ["Cl", "2i", 0.3781, 0.684, 0.2626]]}}, "notes_on_the_results": {"notes": ["DFT reaches this structure both by itself and after a learned potential has taken the relaxation's first steps. No distortion of lower symmetry was looked for, except any that an order of spins or orbitals brings, so the crystal may be unstable against one.", "Through its 1 N and 3 Cl, each Al shares corners with 2 C. Through their 2 N and 1 Cl, C1, C3, C5 and C6 each share corners with 1 Al and 2 C (C–N–C 113 to 115°). Through their 2 N and 1 Cl, C2 and C4 each share corners with 2 C (C–N–C 115°).", "The strongest bonds, judged by their lengths, form separate AlC₃N₃Cl₆ groups, and the shortest contact between those is N–Cl at 2.89 Å.", "The relaxed crystal is itself among the listed phases, one from the Materials Project, and the Materials Project or the COD lists a sample in its space group.", "No moments survive from a start with parallel spins.", "The band gap is indirect, from Γ to the zone-boundary point k = (0.5, 0, −0.5). The least direct gap lies at a point near k = (0.38, 0.37, −0.08). Here k is in the reciprocal axes of the conventional cell."]}, "run_times": {"relaxation_and_ground_state": ["The learned potential PET-MAD, first guess at the structure, which DFT may not use (52 atoms): 23 s on 4 vCPUs (AMD EPYC).", "r²SCAN+rVV10 single point, 2 runs (52 atoms, 12 k-points, spin-polarised): 43 to 61 s each on 16 vCPUs (Intel Xeon).", "r²SCAN+rVV10 relaxation, 4 runs (52 atoms): from 20 s (12 k-points, 9 steps) to 56 s (48 k-points, 2 steps) on 16 vCPUs, summing to 2.7 min.", "r²SCAN+rVV10 single point with band energies, 2 runs (52 atoms, 12 k-points): 38 s (bands at 29 k-points) and 54 s (bands at 37 k-points) on 16 vCPUs (Intel Xeon).", "Together these used 96 vCPU-minutes."]}}